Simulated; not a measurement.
{"formula": "Ti2Mn2Ir2GaGe", "space_group": "P-4m2", "property": "orbital make-up of the electronic states", "method": {"name": "r²SCAN, with Löwdin's projections of the states", "program": "our DFT code", "known_error": "In our tests on 61 crystals, our DFT code and VASP agreed within 0.05 eV on a centre and 1 point on a share nine times in ten, but another choice of orbitals often changes a share by 10 to 60% of itself, and typically moves a centre by 0.1 eV, or by 0.3 for an early metal's d and 0.7 for a metal's p."}, "notes": ["Our DFT code projects the states on free atoms' orbitals, made orthogonal by Löwdin's method, and our own script averages over energy, so counts and shares are approximate.", "A shell's centre is the mean energy of the middle 80% of its filled states, over all its element's atoms, and its marks are the means around their 10% and 90% points. Its count includes its share of the bonds, so a formally empty shell has one too.", "Energies are from the Fermi level, and states are counted down to −12 eV, or −17 for Ti 3d, Ga 4s, Ga 4p, Ge 4s and Ge 4p. A shell may have gaps between its marks, so its centre is a mean and needn't be a level. Weight in a distant band can pull a mark far out, and the centre too.", "Densities of states are of both spins, and are converged to about 5%, except beside narrow peaks and in dips. Those at the Fermi level are averaged over about 0.1 eV, so beside a steep edge they take in its tail.", "The rest of the states lies in shells that aren't named, such as most elements' outer s, or in no orbital, as between the atoms. Most metals' empty p shells aren't projected on, so their neighbours' counts and shares take in part of that weight.", "These states are calculated without spin–orbit coupling, which would split Ir 5d.", "The remaining notes are on the crystal's structure and ground state.", "r²SCAN can give a metal moments that are too large, or that the real one lacks, and can choose the wrong order."], "values": {"filled_shells": {"Ti 3d": {"electrons_per_atom": 2.9, "centre_eV": -2.6, "lower_mark_eV": -5.6, "upper_mark_eV": -0.5}, "Mn 3d": {"electrons_per_atom": 5.7, "centre_eV": -3.0, "lower_mark_eV": -4.9, "upper_mark_eV": -0.9}, "Ir 5d": {"electrons_per_atom": 8.0, "centre_eV": -3.71, "lower_mark_eV": -5.6, "upper_mark_eV": -1.9}, "Ga 4s": {"electrons_per_atom": 1.2, "centre_eV": -8.09, "lower_mark_eV": -9.3, "upper_mark_eV": -3.4}, "Ga 4p": {"electrons_per_atom": 2.8, "centre_eV": -4.01, "lower_mark_eV": -6.6, "upper_mark_eV": -1.1}, "Ge 4s": {"electrons_per_atom": 1.4, "centre_eV": -10.37, "lower_mark_eV": -11.5, "upper_mark_eV": -4.7}, "Ge 4p": {"electrons_per_atom": 3.2, "centre_eV": -4.75, "lower_mark_eV": -6.7, "upper_mark_eV": -1.4}}, "states_at_the_fermi_level_per_eV_per_atom": 0.68, "mean_states_per_eV_per_atom_in_ranges_from_the_fermi_level": {"−1.5 to 0 eV": 0.5, "−0.3 to 0 eV": 0.42, "0 to 0.3 eV": 0.75, "0 to 1.5 eV": 0.84}, "shares_at_the_fermi_level_percent": {"Mn 3d": 39, "Ti 3d": 35, "Ir 5d": 12, "Ge 4p": 2, "Ga 4p": 2, "Ge 4s": 1, "Ga 4s": 1, "the rest": 9}, "states_at_the_fermi_level_per_eV_per_atom_of_its_element": {"Ti 3d": 0.95, "Mn 3d": 1.04, "Ir 5d": 0.33, "Ga 4s": 0.048, "Ga 4p": 0.092, "Ge 4s": 0.06, "Ge 4p": 0.098}}, "structure": {"cell": {"a": 4.163, "c": 6.631}, "sites": [["Ti", "1a", 0, 0, 0], ["Ti", "1c", 0.5, 0.5, 0.5], ["Mn", "2g", 0, 0.5, 0.251], ["Ir", "2g", 0, 0.5, 0.7487], ["Ga", "1b", 0.5, 0.5, 0], ["Ge", "1d", 0, 0, 0.5]], "relaxed_in": "r²SCAN", "starting_structure": "a calculated one from the Open Quantum Materials Database"}, "ground_state": {"method": "r²SCAN", "program": "our DFT code", "energy_above_hull_meV_per_atom": 120, "magnetic_order": "antiferromagnetic"}, "notes_on_the_results": {"notes": ["Within 1.5 eV of the Fermi level the density of states, per eV and atom and averaged over about 0.1 eV, is highest (1.50) at the upper end of that range. Within 1.5 eV of the Fermi level it is lowest (0.20) at −0.30 eV."]}, "run_times": {"this_property": ["Our DFT code, r²SCAN single point with density of states (8 atoms, 486 k-points, 2,560-point k-mesh for the density of states, spin-polarised): 84 s on 16 vCPUs (AMD EPYC)."]}}